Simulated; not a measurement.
{"formula": "Li2Eu5O8", "space_group": "C2/m", "property": "electric field gradients and quadrupole couplings", "method": {"name": "r²SCAN", "program": "dft", "known_error": "In our tests on 74 crystals, none a known magnet or with a U, 83 quadrupole couplings lay typically 10% from the measured ones, but small ones can be far off, and in four salts with nearly degenerate d orbitals Fe's Mössbauer splittings were mostly 1.6 to 3 times too large."}, "notes": ["The gradients are for atoms at rest. Vzz is the tensor's principal value of largest size. A coupling is the size of eQVzz/h, for the isotope's tabulated quadrupole moment Q (Stone, IAEA, INDC(NDS)-0833, 2021). A site's number counts its element's sites in the structure's order.", "Spin–orbit coupling is left out, which can move the gradients at and beside Eu. In our tests it moved some heavy elements' by next to nothing, and Bi's in Bi₂Se₃ by over half.", "The gradients are those of the magnetic state, whose order, uneven filling of the orbitals or slight distortion can give a site a gradient or an asymmetry that the structure's symmetry forbids. Where it makes a site's atoms differ, the largest is given. An NQR line leaves out the hyperfine field of that order, which would split it.", "The remaining notes are on the crystal's structure and ground state.", "r²SCAN can make the volume of a compound of divalent Eu 5% too small.", "r²SCAN can choose the wrong magnetic order in a metal."], "caution": "Some of these results are doubtful; see the notes after them.", "structure": {"cell": {"a": 13.471, "b": 3.493, "c": 9.635, "beta": 119.56}, "sites": [["Li", "4i", 0.3089, 0, 0.7369], ["Eu", "2a", 0, 0, 0], ["Eu", "4i", 0.1098, 0, 0.4351], ["Eu", "4i", 0.3332, 0, 0.1857], ["O", "4i", 0.0809, 0, 0.6573], ["O", "4i", 0.2657, 0, 0.3829], ["O", "4i", 0.319, 0, 0.9353], ["O", "4i", 0.4592, 0, 0.7745]], "relaxed_in": "r²SCAN", "starting_structure": "a calculated one from the Materials Project"}, "values": {"sites": {"Li": {"Vzz_1e21_V_per_m2": -0.08, "asymmetry": 0.03, "Vzz_axis": "at 34° to its shortest bond (to O)", "isotope": "7Li", "quadrupole_coupling_size_MHz": 0.082, "highest_NQR_line_MHz": 0.041}, "Eu1": {"Vzz_1e21_V_per_m2": null}, "Eu2": {"Vzz_1e21_V_per_m2": null}, "Eu3": {"Vzz_1e21_V_per_m2": null}, "O1": {"Vzz_1e21_V_per_m2": -0.61, "asymmetry": 0.54, "isotope": "17O", "quadrupole_coupling_size_MHz": 0.377, "highest_NQR_line_MHz": 0.108}, "O2": {"Vzz_1e21_V_per_m2": 1.98, "asymmetry": 0.8, "isotope": "17O", "quadrupole_coupling_size_MHz": 1.23, "highest_NQR_line_MHz": 0.335}, "O3": {"Vzz_1e21_V_per_m2": -3.0, "asymmetry": 0.16, "isotope": "17O", "quadrupole_coupling_size_MHz": 1.86, "highest_NQR_line_MHz": 0.554}, "O4": {"Vzz_1e21_V_per_m2": -1.66, "asymmetry": 0.38, "isotope": "17O", "quadrupole_coupling_size_MHz": 1.02, "highest_NQR_line_MHz": 0.299}}}, "ground_state": {"method": "r²SCAN", "program": "dft", "energy_above_hull_meV_per_atom": 14, "magnetic_order": "ferromagnetic"}, "notes_on_the_results": {"notes": ["In 10²¹ V/m², Vzz comes out as +11.4 (asymmetry 0.50) at Eu1, +14.3 (asymmetry 0.54) at Eu2 and +11.5 (asymmetry 0.75) at Eu3. That isn't given as a value, since the f shell isn't half full, and this calculation can't be relied on for which of its orbitals are filled.", "At O1, O2, O3 and O4, a coarser mesh of k-points may change the gradient by up to a quarter, or by 0.04 × 10²¹ V/m² where it is small.", "The remaining notes are on the crystal's structure and ground state.", "Its Eu has a moment of about 6 μB, which marks it as trivalent, or nearly so. The real trivalent ion has no moment in its ground state, since its orbital moment, which is left out here, cancels its spin. r²SCAN also puts its one empty majority-spin 4f level at or just above the Fermi level, which closes any real gap or makes it far too narrow.", "r²SCAN puts europium's filled 4f states too high, which often closes a gap, and then makes its magnetic order unreliable. In that functional the crystal's electrons nearly fill whole bands, so the real one may well be a semiconductor."]}, "run_times": {"this_property": ["r²SCAN single point with electric field gradients, 2 runs (15 atoms, spin-polarised): 2.5 min (480 k-points) and 3.5 min (960 k-points) on 16 vCPUs (AMD EPYC)."]}}